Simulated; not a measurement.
{"formula": "Cu3Au", "space_group": "Pm-3m", "property": "relaxed structure and ground state", "method": {"name": "PBE0", "program": "dft", "in_general": "The crystal is relaxed with density functional theory in a plane-wave PAW code, using PBE0, a hybrid functional with a quarter of exact exchange, with spin. DFT starts from a learned potential's guess (PET-MAD or PET-OMat) where that lies near the starting structure, and from the starting structure too where the guess goes far. A few collinear magnetic orders are tried wherever a moment survives, and the relaxation keeps the starting symmetry unless such an order lowers it. All this is at 0 K, for perfectly ordered crystals, without zero-point energy, spin–orbit coupling, a Hubbard U or long-range dispersion forces. Here r²SCAN relaxes each crystal first and searches its magnetic orders. PBE0 then relaxes it again on a coarser k-mesh, and its energy is corrected to the usual mesh by the change that r²SCAN shows between the two. In HSE06, where we tested it, that leaves an error of about 2 meV per atom in an insulator, and up to 20 in a metal. Where both functionals give a crystal no moments and a gap of over 0.15 eV, and r²SCAN shows that the coarser mesh displaces its structure, that is corrected in the same way.", "caveats": ["It also exists as a random alloy. This is the ordered form, which has the same cubic axes."]}, "notes": ["PBE0 began from r²SCAN's result, and ran on a coarser k-mesh. Its energy is corrected to the usual mesh by the change that r²SCAN shows between the two, which in a metal leaves it uncertain by 5 to 20 meV per atom."], "structure": {"cell": {"a": 3.77}, "sites": [["Cu", "3c", 0, 0.5, 0.5], ["Au", "1a", 0, 0, 0]], "relaxed_in": "PBE0", "starting_structure": "a measured one from the Crystallography Open Database", "before_relaxation": {"space_group": "Pm-3m", "cell": {"a": 3.74}, "sites": [["Cu", "3c", 0, 0.5, 0.5], ["Au", "1a", 0, 0, 0]]}}, "values": {"volume_Å3_per_atom": 13.39, "density_g_per_cm3": 12.01, "formation_energy_eV_per_atom": -0.068, "band_gap_eV": 0.0, "magnetic_order": "none"}, "measured": ["Measured at an unlisted temperature: a = 3.740 Å (Crystal Structures, page 89, 1973; COD 9013496). The relaxed volume is 2.4% larger."], "notes_on_the_results": {"notes": ["Relaxed Cu₃Au: space group Pm-3m, 4 atoms in the primitive cell, 13.39 Å³ per atom, 12.01 g/cm³", "Neighbours: Cu has 8 Cu at 2.67 Å and 4 Au at 2.67 Å [cuboctahedron]. Au has 12 Cu at 2.67 Å [cuboctahedron]. The shortest Au–Au distance is 3.77 Å.", "Formation energy: −0.068 eV per atom, from fcc Cu (space group Fm-3m) and fcc Au (space group Fm-3m).", "Magnetism: no moments. No lower state with moments came from a search in r²SCAN.", "r²SCAN had relaxed the crystal to 13.02 Å³ per atom.", "Band gap (PBE0): none, so it is a metal."]}, "run_times": {"this_calculation": ["r²SCAN single point, 6 runs (4 atoms): from 4 s (686 k-points, light settings) to 7 s (4,000 k-points) on 4 vCPUs (AMD EPYC), summing to 31 s.", "r²SCAN relaxation, 2 runs (4 atoms): 6 s (686 k-points, 5 steps) and 12 s (4,394 k-points, 4 steps) on 4 vCPUs (AMD EPYC).", "PBE0 relaxation (4 atoms, 500 k-points, 4 steps): 96 s on 16 vCPUs (AMD EPYC).", "Together these used 29 vCPU-minutes."]}}